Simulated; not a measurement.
{"formula": "Rb2NaLiS2", "space_group": "Ibam", "property": "refractive index and optical absorption", "method": {"name": "r²SCAN+rVV10 by independent particles, moved to HSE06's gap, without excitons, local fields, phonons or spin–orbit coupling", "program": "dft", "known_error": "In our tests on 54 crystals with direct gaps over 1.2 eV, it missed the refractive index measured below the gap by 3% on average, while Abbe numbers were about a quarter too high, and absorption near the edge was often only half the measured."}, "notes": ["The onsets share the error of HSE06's gap. In our tests on 150 semiconductors to which it gave 1 to 4 eV, HSE06 missed the measured gap by 0.3 eV on average, and was up to about 1 eV too narrow in ionic ones.", "The remaining notes are on the crystal's structure and ground state.", "The gap in r²SCAN+rVV10 is typically 20 to 30% too narrow, by our tests."], "structure": {"cell": {"a": 6.465, "b": 14.574, "c": 6.41}, "sites": [["Rb", "8j", 0.2501, 0.3269, 0], ["Na", "4a", 0, 0, 0.25], ["Li", "4b", 0.5, 0, 0.25], ["S", "8j", 0.2288, 0.5952, 0]], "relaxed_in": "r²SCAN+rVV10", "starting_structure": "a calculated one from the Alexandria database"}, "values": {"refractive_index_at_long_wavelengths": 1.88, "electronic_permittivity": 3.54, "refractive_index_at_589_nm": 1.95, "refractive_index_at_589_nm_by_polarisation": {"along a": 1.94, "along b": 1.96, "along c": 1.94}, "birefringence_at_long_wavelengths": 0.016, "birefringence_at_589_nm": 0.019, "abbe_number": 19, "onset_of_direct_absorption_at_1_per_μm_eV": 3.79, "onset_above_band_gap_eV": 0.11, "onset_of_direct_absorption_at_10_per_μm_eV": 4.5, "direct_absorption_at_589_nm_per_μm": 0, "efficiency_of_an_ideal_solar_cell_0.5_μm_thick_by_direct_absorption_percent": 0.3}, "ground_state": {"method": "r²SCAN+rVV10", "program": "dft", "energy_above_hull_meV_per_atom": 11, "magnetic_order": "none"}, "notes_on_the_results": {"notes": ["Every transition is moved up by 0.50 eV, which makes the least direct gap 3.76 eV, as in HSE06. The band gap in HSE06 is 3.68 eV, and without phonons nothing is absorbed between the two.", "The transition across r²SCAN+rVV10's least direct gap, at Γ, is allowed: its Kane energy 2|p|²/m is 4.27 eV, as a mean over polarisations (6.6 along a, 0.00 along b and 6.2 along c). That is summed over the 2 transitions within about 0.03 eV of the lowest.", "Some polarisation reaches 1 per μm at 3.77 eV, and at 3.95 eV all of them do, a spread of 0.18 eV. By axis, it is first reached at 3.78 eV along a, 3.95 eV along b and 3.77 eV along c.", "Up to 11 eV, the mean ε₂, smoothed by 0.1 eV, has peaks of 4.7 at 5.7 eV and 6.6 at 6.7 eV."]}, "run_times": {"this_property": ["HSE06 single point with band energies (12 atoms, 16 k-points, bands at 3 k-points): 23 s on 16 vCPUs (Intel Xeon).", "r²SCAN+rVV10 single point with independent-particle optics (12 atoms, 72 k-points, 36-point k-mesh for the optics, 98 bands, k·p interpolation between the k-points): 42 s on 4 vCPUs (Intel Xeon).", "r²SCAN+rVV10 single point with independent-particle optics (12 atoms, 72 k-points, 1 k-point for the optics, 25 empty bands): 31 s on 4 vCPUs (Intel Xeon).", "Together these used 11 vCPU-minutes."]}}